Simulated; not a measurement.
{"material": "amorphous SiO₂/largely crystalline HfO₂ with an oxide layer of 75% Li and 25% Ba", "family": "dipole layers between amorphous silica and largely crystalline hafnia", "design": {"dopant": "Li", "codopant": "Ba", "share": 25}, "added_cations_1e14_per_cm2": {"Ba": 1.81, "Li": 5.44}, "method": "Learned potentials made this structure. NEP89 quenched the two films, and PET-MAD relaxed them, and then, with every mass set to 25 u, melted the middle of the stack at 5000 K, held it at 3200 K for 4.5 ps, cooled it to 1400 K in 9 ps and then to 100 K, and relaxed it. r²SCAN at 500 eV (PAW, Γ point, dipole correction) then relaxed it for up to 12 steps, towards 0.12 eV/Å. Atoms tagged 0 stayed where the potentials put them, and those tagged 2 moved as one body. The undoped stacks' and crystalline oxides' values were calculated beforehand in the DFT code, with the same PAW files. A threshold shift is the vacuum step of a blank, which is the same stack with a layer of HfO₂, less this stack's.", "check_against_measurements": "This method missed its check: for six elements, differences between mean shifts were 0.32 V off, where 0.25 was allowed and predicting no change gives 0.44. That supports a large change's direction, and not its size. The other quantities are unchecked. No measured shift was compared for Ba. No measured shift was compared for Li.", "limits": "There is no silicon channel, gate metal or fixed charge, and the layer was put at the interface by hand. The potentials have no explicit long-range electrostatics. PET-MAD's energies favour large dipoles more than r²SCAN's do, so it probably exaggerates differences between layers. The slab's free faces can set its gap. The melt's height is fixed by an assumed volume for each oxide, which the added thickness mostly repeats.", "note": "This is one small glass. Its step scatters from glass to glass by 0.6 to 1.2 V, depending on the layer, so only the mean of many is a prediction. A state's shares are as the DFT code divides it among the atoms, and another division would give other shares.", "zero_of_the_shifts": "The blank only adds HfO₂ to HfO₂, which should shift nothing, yet its vacuum step lies 0.26 ± 0.05 V from that of the stack with no layer, for an unknown cause. So the zero of these shifts is unsure by about that much, and those from the blank were mostly more negative than the measured ones.", "threshold_shift_of_all_cells_V": {"mean": -1.077, "standard_error": 0.077, "cells": 126, "mean_from_the_stack_with_no_layer": -0.805}, "r2SCAN": {"vacuum_step_hafnia_less_silica_eV": -0.516, "slab_gap_eV": 4.385, "highest_filled_state_shares": {"Si": 0.0, "O": 0.93, "Hf": 0.05, "Li": 0.03, "Ba": 0.0}, "lowest_empty_state_shares": {"Si": 0.0, "O": 0.4, "Hf": 0.6, "Li": 0.0, "Ba": 0.0}, "threshold_shift_V": -0.856, "largest_force_left_eV_per_angstrom": 0.114, "dopants": {"Ba": {"effective_coordination_number": 4.59, "oxygen_bond_angstrom": 2.593, "share_of_its_oxygens_on_Si": 0.9, "share_of_its_oxygens_on_Hf": 0.1}, "Li": {"effective_coordination_number": 2.78, "oxygen_bond_angstrom": 1.922, "share_of_its_oxygens_on_Si": 0.8, "share_of_its_oxygens_on_Hf": 0.4}}, "Si_O_Si_bridges": 43, "oxygens_on_one_Si": 10, "O_O_bonds": 0}, "structure_from_the_learned_potentials": {"cell_angstrom": [10.5, 10.5, 28.0], "elements": "Si Si Si O Si O Si O O O O Si Si Si Si O O Si O Si Si O O Si O Si O O Si O O Si O Si O Si Si O Si Si Si O O O O O O O O Si O O O O Si O O O O O O O O O O O O O O O O O O Hf Hf O O O O O O O O O Hf O O O O O O O O Hf O O O Hf O Hf O O Hf O Hf Hf Hf O O O Hf O O Hf Hf O O Hf O O Hf Hf O O O Hf Hf O O Hf Hf O Hf O O O O Hf Hf O O Hf O O Li O Ba Ba Li O O O Li O Li Li Li", "tags": "1011110001110111010111011010011010000100011100000101010010010000010101112111121121112221222121112212112211222222221122221121211112112121121212211111111111111", "positions_angstrom": [[2.989, 6.806, 11.652], [4.583, 10.281, 6.319], [5.756, 5.815, 11.228], [4.73, 8.255, 14.7], [9.829, 8.866, 12.116], [8.37, 3.816, 10.247], [7.96, 3.932, 8.705], [3.571, 0.845, 5.561], [2.392, 4.998, 7.823], [4.744, 10.316, 13.07], [5.855, 6.814, 9.906], [8.594, 6.162, 12.006], [2.43, 1.911, 6.078], [3.835, 9.072, 13.685], [4.591, 3.079, 10.687], [3.057, 0.723, 10.055], [4.439, 0.126, 7.922], [4.826, 1.465, 13.406], [9.932, 1.533, 7.578], [9.307, 3.38, 11.504], [8.13, 0.72, 11.252], [3.268, 8.317, 12.304], [4.771, 2.489, 9.1], [0.93, 9.862, 14.449], [5.686, 4.313, 10.723], [3.667, 1.329, 8.724], [3.026, 6.8, 9.985], [2.744, 3.464, 5.65], [8.448, 7.494, 6.876], [9.314, 7.428, 12.778], [2.552, 9.703, 14.441], [3.612, 7.319, 6.606], [4.443, 6.151, 12.088], [7.721, 10.218, 6.138], [0.664, 5.128, 5.958], [2.115, 6.365, 8.655], [6.062, 6.389, 8.345], [8.46, 2.086, 12.185], [2.249, 4.91, 6.199], [8.604, 1.15, 8.431], [9.87, 1.815, 5.974], [3.106, 3.542, 10.991], [10.302, 8.537, 10.588], [8.822, 6.45, 10.416], [9.361, 3.34, 5.636], [0.924, 1.578, 5.509], [7.606, 2.42, 8.246], [9.434, 7.773, 8.154], [8.337, 8.736, 5.836], [9.931, 7.294, 9.6], [4.711, 6.505, 7.485], [5.155, 2.216, 11.996], [7.852, 10.403, 7.75], [8.568, 9.908, 12.186], [9.651, 4.77, 6.38], [9.295, 4.494, 7.953], [0.65, 6.284, 9.303], [6.132, 10.405, 5.792], [3.072, 6.178, 5.55], [3.496, 2.025, 14.048], [4.128, 8.732, 6.02], [7.008, 7.414, 7.57], [8.808, 6.131, 6.046], [6.715, 4.896, 8.334], [2.352, 7.602, 7.616], [0.494, 9.652, 12.888], [8.712, 0.802, 5.394], [1.79, 6.007, 12.248], [2.51, 1.845, 7.705], [9.105, 0.857, 9.942], [6.988, 6.19, 12.208], [0.314, 3.074, 11.25], [8.526, 1.552, 22.532], [3.323, 6.706, 18.386], [7.984, 10.196, 18.426], [4.497, 3.366, 16.826], [4.056, 8.602, 18.799], [8.496, 3.303, 20.578], [6.604, 10.226, 16.785], [2.088, 4.863, 18.326], [0.841, 8.538, 22.606], [4.101, 0.458, 16.625], [4.542, 5.02, 18.954], [9.674, 5.047, 18.917], [4.65, 5.04, 21.062], [8.529, 8.544, 22.542], [8.493, 10.292, 20.586], [1.128, 4.852, 15.437], [5.77, 3.294, 20.766], [3.28, 1.545, 22.544], [8.499, 6.802, 20.576], [2.006, 1.918, 17.924], [0.526, 6.797, 20.776], [3.314, 3.285, 18.474], [1.446, 10.014, 17.757], [9.662, 1.532, 18.951], [3.282, 8.536, 22.532], [7.24, 6.794, 22.158], [9.573, 8.478, 18.952], [9.906, 5.048, 21.063], [6.088, 1.602, 14.498], [0.204, 8.655, 15.218], [7.234, 3.298, 22.158], [3.247, 6.774, 20.584], [8.259, 6.697, 18.432], [3.298, 10.458, 18.348], [9.906, 8.543, 21.075], [3.24, 10.297, 20.587], [3.241, 3.285, 20.578], [3.28, 5.031, 22.538], [9.906, 1.546, 21.07], [0.839, 1.546, 22.6], [0.836, 5.046, 22.596], [7.237, 10.296, 22.166], [6.16, 8.223, 16.229], [9.616, 6.768, 16.874], [0.518, 3.296, 20.78], [1.991, 10.292, 22.175], [6.09, 8.541, 22.59], [0.519, 10.293, 20.792], [5.831, 1.589, 16.686], [5.862, 4.933, 17.282], [6.085, 5.045, 22.587], [9.391, 10.279, 17.023], [8.526, 5.052, 22.529], [0.48, 5.196, 17.146], [8.398, 3.247, 18.408], [4.454, 1.566, 18.972], [9.097, 4.703, 12.508], [1.989, 6.788, 22.169], [0.178, 8.548, 17.239], [1.611, 7.174, 17.515], [4.649, 1.545, 21.068], [7.172, 4.943, 18.787], [6.087, 1.551, 22.591], [7.091, 3.368, 16.671], [9.954, 3.234, 17.021], [4.658, 8.54, 21.065], [0.242, 1.348, 17.176], [5.765, 10.295, 20.781], [7.507, 8.438, 14.932], [1.99, 3.292, 22.167], [5.772, 6.79, 20.767], [4.549, 6.523, 16.841], [7.512, 2.639, 13.835], [7.129, 1.567, 18.405], [4.871, 9.447, 10.38], [3.055, 4.536, 14.12], [1.857, 2.017, 10.885], [7.063, 8.357, 18.333], [7.084, 6.4, 16.663], [6.675, 0.437, 10.799], [2.796, 0.981, 15.346], [0.749, 0.787, 15.214], [1.516, 4.465, 11.175], [9.095, 7.519, 14.94], [7.15, 9.764, 13.773]]}, "structure_after_r2SCAN": {"cell_angstrom": [10.5, 10.5, 28.0], "elements": "Si Si Si O Si O Si O O O O Si Si Si Si O O Si O Si Si O O Si O Si O O Si O O Si O Si O Si Si O Si Si Si O O O O O O O O Si O O O O Si O O O O O O O O O O O O O O O O O O Hf Hf O O O O O O O O O Hf O O O O O O O O Hf O O O Hf O Hf O O Hf O Hf Hf Hf O O O Hf O O Hf Hf O O Hf O O Hf Hf O O O Hf Hf O O Hf Hf O Hf O O O O Hf Hf O O Hf O O Li O Ba Ba Li O O O Li O Li Li Li", "tags": "1011110001110111010111011010011010000100011100000101010010010000010101112111121121112221222121112212112211222222221122221121211112112121121212211111111111111", "positions_angstrom": [[2.906, 6.707, 11.602], [4.583, 10.281, 6.319], [5.685, 5.767, 11.225], [4.483, 8.045, 14.544], [9.681, 8.822, 12.024], [8.356, 3.768, 10.248], [7.96, 3.932, 8.705], [3.571, 0.845, 5.561], [2.392, 4.998, 7.823], [4.583, 10.159, 12.948], [5.817, 6.773, 9.907], [8.53, 6.085, 11.939], [2.43, 1.911, 6.078], [3.64, 8.946, 13.564], [4.543, 3.032, 10.684], [3.052, 0.711, 10.045], [4.439, 0.126, 7.922], [4.664, 1.302, 13.304], [9.932, 1.533, 7.578], [9.241, 3.303, 11.536], [8.014, 0.689, 11.215], [3.087, 8.241, 12.172], [4.771, 2.489, 9.1], [0.747, 9.689, 14.309], [5.64, 4.26, 10.749], [3.667, 1.329, 8.724], [3.04, 6.74, 9.95], [2.744, 3.464, 5.65], [8.448, 7.494, 6.876], [9.22, 7.376, 12.684], [2.361, 9.554, 14.324], [3.612, 7.319, 6.606], [4.367, 6.101, 12.078], [7.721, 10.218, 6.138], [0.664, 5.128, 5.958], [2.115, 6.365, 8.655], [6.062, 6.389, 8.345], [8.344, 2.025, 12.193], [2.249, 4.91, 6.199], [8.604, 1.15, 8.431], [9.87, 1.815, 5.974], [3.053, 3.499, 10.97], [10.204, 8.507, 10.523], [8.772, 6.366, 10.347], [9.361, 3.34, 5.636], [0.924, 1.578, 5.509], [7.606, 2.42, 8.246], [9.434, 7.773, 8.154], [8.337, 8.736, 5.836], [9.897, 7.234, 9.578], [4.711, 6.505, 7.485], [5.071, 2.124, 11.962], [7.852, 10.403, 7.75], [8.394, 9.828, 12.114], [9.651, 4.77, 6.38], [9.295, 4.494, 7.953], [0.646, 6.264, 9.291], [6.132, 10.405, 5.792], [3.072, 6.178, 5.55], [3.294, 1.834, 13.876], [4.128, 8.732, 6.02], [7.008, 7.414, 7.57], [8.808, 6.131, 6.046], [6.715, 4.896, 8.334], [2.352, 7.602, 7.616], [0.352, 9.635, 12.739], [8.712, 0.802, 5.394], [1.69, 5.9, 12.142], [2.51, 1.845, 7.705], [9.054, 0.838, 9.952], [6.933, 6.131, 12.176], [0.25, 2.971, 11.306], [8.184, 1.199, 22.288], [3.0, 6.357, 18.127], [7.698, 9.861, 18.198], [4.182, 3.029, 16.6], [3.737, 8.244, 18.548], [8.154, 2.95, 20.333], [6.3, 9.902, 16.596], [1.771, 4.512, 18.058], [0.5, 8.185, 22.361], [3.8, 0.124, 16.41], [4.223, 4.679, 18.713], [9.358, 4.714, 18.662], [4.309, 4.687, 20.818], [8.188, 8.191, 22.297], [8.152, 9.938, 20.341], [0.828, 4.491, 15.189], [5.429, 2.94, 20.521], [2.939, 1.191, 22.3], [8.157, 6.449, 20.332], [1.709, 1.556, 17.742], [0.184, 6.443, 20.532], [2.995, 2.949, 18.243], [1.132, 9.665, 17.55], [9.33, 1.18, 18.725], [2.94, 8.182, 22.288], [6.898, 6.44, 21.914], [9.261, 8.133, 18.704], [9.564, 4.695, 20.819], [5.896, 1.359, 14.41], [0.015, 8.435, 14.99], [6.893, 2.945, 21.914], [2.905, 6.42, 20.34], [7.958, 6.356, 18.183], [2.985, 10.108, 18.113], [9.564, 8.19, 20.83], [2.899, 9.944, 20.343], [2.9, 2.931, 20.334], [2.938, 4.678, 22.294], [9.565, 1.192, 20.826], [0.498, 1.193, 22.356], [0.495, 4.693, 22.352], [6.896, 9.942, 21.922], [5.914, 7.904, 16.017], [9.308, 6.449, 16.59], [0.177, 2.942, 20.535], [1.649, 9.938, 21.931], [5.749, 8.188, 22.345], [0.178, 9.94, 20.548], [5.516, 1.258, 16.575], [5.548, 4.598, 17.059], [5.743, 4.691, 22.343], [9.091, 9.951, 16.78], [8.185, 4.699, 22.284], [0.168, 4.868, 16.881], [8.088, 2.924, 18.177], [4.172, 1.226, 18.714], [9.048, 4.659, 12.493], [1.648, 6.434, 21.924], [-0.121, 8.216, 16.999], [1.295, 6.822, 17.258], [4.308, 1.192, 20.823], [6.852, 4.614, 18.564], [5.746, 1.198, 22.347], [6.803, 3.044, 16.458], [9.643, 2.895, 16.797], [4.316, 8.186, 20.821], [-0.058, 1.021, 16.995], [5.424, 9.941, 20.537], [7.278, 8.165, 14.76], [1.648, 2.938, 21.922], [5.43, 6.437, 20.523], [4.202, 6.137, 16.567], [7.412, 2.42, 13.984], [6.831, 1.239, 18.216], [4.784, 9.363, 10.327], [2.865, 4.355, 13.997], [1.832, 1.927, 10.979], [6.766, 8.013, 18.1], [6.772, 6.054, 16.434], [6.577, 0.424, 10.694], [2.539, 0.863, 15.198], [0.508, 0.6, 15.057], [1.423, 4.372, 11.056], [8.889, 7.286, 14.713], [6.981, 9.622, 13.729]]}, "run_times": ["melt and quench of 2 cells with the learned potential PET-MAD, 64 runs (157 atoms): 1,957 to 4,808 s each on 4 vCPUs (AMD EPYC, Intel Xeon).", "r²SCAN relaxation, 126 runs (157 atoms): 85 to 944 s each on 16 vCPUs (AMD EPYC, Intel Xeon).", "HSE06 single point, 4 runs (157 atoms): 383 to 562 s each on 16 vCPUs (AMD EPYC)."]}